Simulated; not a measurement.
{"formula": "C15H14O5", "space_group": "P2_1", "property": "Bader charges", "method": {"name": "r²SCAN+rVV10, with Bader's analysis of the density", "program": "our DFT code", "known_error": "In our tests on over 100 crystals, our DFT code's and VASP's mean charges of an element differed by 0.01 e in the median, and by about 0.3 e at most, in perchlorates, where our DFT code's match a calculation with all the electrons."}, "notes": ["Sites are numbered by element in the order of the structure's list, and are given only where an element's atoms differ by 0.05 e or more.", "A Bader charge is not an oxidation state: in a salt it's usually smaller, and in an alloy it also counts how the atoms share the space.", "Our own script averages the atoms' charges, and gives any maximum of the density on a bond between two like atoms of a non-metal or metalloid to those atoms.", "The remaining notes are on the crystal's structure and ground state.", "In a crystal of molecules, the gap in r²SCAN+rVV10 was typically 35 to 45% narrower than by G₀W₀ in our tests."], "values": {"mean_charges_e": {"C": 0.32, "H": 0.08, "O": -1.18}, "charges_of_unlike_sites_e": {"C1": 0.04, "C2": 0.45, "C3": -0.04, "C4": 0.45, "C5": -0.04, "C6": -0.05, "C7": 1.67, "C8": 0.02, "C9": -0.05, "C10": -0.04, "C11": -0.04, "C12": -0.05, "C13": 1.64, "C14": 0.43, "C15": 0.4, "H1": 0.12, "H2": 0.06, "H3": 0.14, "H4": 0.05, "H5": 0.15, "H6": 0.07, "H7": 0.05, "H8": 0.05, "H9": 0.08, "H10": 0.07, "H11": 0.05, "H12": 0.07, "H13": 0.07, "H14": 0.06, "O1": -1.12, "O2": -1.22, "O3": -1.15, "O4": -1.24, "O5": -1.15}, "mean_basin_volumes_Å3": {"C": 9.5, "H": 6.5, "O": 15.7}}, "structure": {"cell": {"a": 9.709, "b": 6.066, "c": 11.378, "beta": 101}, "sites": [["C", "2a", 0.0526, 0, 0.1993], ["C", "2a", 0.0755, 0.214, 0.1794], ["C", "2a", 0.0848, 0.4403, 0.8703], ["C", "2a", 0.1322, 0.6484, 0.9377], ["C", "2a", 0.1482, 0.6252, 0.6188], ["C", "2a", 0.1469, 0.7527, 0.5171], ["C", "2a", 0.1938, 0.354, 0.2323], ["C", "2a", 0.2034, 0.7091, 0.732], ["C", "2a", 0.2004, 0.9663, 0.5279], ["C", "2a", 0.2118, 0.574, 0.8422], ["C", "2a", 0.2549, 0.9243, 0.7424], ["C", "2a", 0.2543, 0.0518, 0.6408], ["C", "2a", 0.3458, 0.4631, 0.8938], ["C", "2a", 0.4225, 0.3565, 0.345], ["C", "2a", 0.4269, 0.8739, 0.1329], ["H", "2a", 0.1075, 0.2767, 0.9068], ["H", "2a", 0.1052, 0.4598, 0.6104], ["H", "2a", 0.1244, 0.8889, 0.2536], ["H", "2a", 0.1036, 0.6849, 0.4296], ["H", "2a", 0.1818, 0.6577, 0.031], ["H", "2a", 0.1997, 0.0659, 0.4489], ["H", "2a", 0.2975, 0.99, 0.8307], ["H", "2a", 0.2971, 0.2175, 0.6499], ["H", "2a", 0.3715, 0.8747, 0.2071], ["H", "2a", 0.3695, 0.9698, 0.0582], ["H", "2a", 0.4003, 0.4757, 0.4109], ["H", "2a", 0.443, 0.706, 0.1045], ["H", "2a", 0.4606, 0.4414, 0.2734], ["H", "2a", 0.4988, 0.2347, 0.386], ["O", "2a", 0.0292, 0.8115, 0.9015], ["O", "2a", 0.1979, 0.5526, 0.2208], ["O", "2a", 0.2978, 0.2343, 0.2959], ["O", "2a", 0.3664, 0.365, 0.989], ["O", "2a", 0.4401, 0.479, 0.8227]], "relaxed_in": "r²SCAN+rVV10", "starting_structure": "a measured one from the Crystallography Open Database"}, "ground_state": {"method": "r²SCAN+rVV10", "program": "our DFT code", "energy_above_hull_meV_per_atom": 266, "magnetic_order": "none"}, "notes_on_the_results": {"notes": ["The basins leave out 5% of the cell, where the density is under 0.001 electrons per bohr³."]}, "run_times": {"this_property": ["Our DFT code, r²SCAN+rVV10 single point with Bader charges (68 atoms, 60 k-points): 62 s on 16 vCPUs (Intel Xeon)."]}}